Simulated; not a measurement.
{"material": "amorphous SiO₂/largely crystalline HfO₂ with an oxide layer of 50% Nb and 50% Sc", "family": "dipole layers between amorphous silica and largely crystalline hafnia", "design": {"dopant": "Sc", "codopant": "Nb", "share": 50}, "added_cations_1e14_per_cm2": {"Nb": 3.63, "Sc": 3.63}, "method": "Learned potentials made this structure. NEP89 quenched the two films, and PET-MAD relaxed them, and then, with every mass set to 25 u, melted the middle of the stack at 5000 K, held it at 3200 K for 4.5 ps, cooled it to 1400 K in 9 ps and then to 100 K, and relaxed it. r²SCAN at 500 eV (PAW, Γ point, dipole correction) then relaxed it for up to 12 steps, towards 0.12 eV/Å. Atoms tagged 0 stayed where the potentials put them, and those tagged 2 moved as one body. The undoped stacks' and crystalline oxides' values were calculated beforehand in the DFT code, with the same PAW files. A threshold shift is the vacuum step of a blank, which is the same stack with a layer of HfO₂, less this stack's.", "check_against_measurements": "This method missed its check: for six elements, differences between mean shifts were 0.32 V off, where 0.25 was allowed and predicting no change gives 0.44. That supports a large change's direction, and not its size. The other quantities are unchecked. No measured shift was compared for Nb. Measured with Sc alone, in other stacks: −0.05 V for a whole film of its oxide, with fixed charge taken out (Adachi et al., ECS Transactions 11(4), 157, 2007).", "limits": "There is no silicon channel, gate metal or fixed charge, and the layer was put at the interface by hand. The potentials have no explicit long-range electrostatics. PET-MAD's energies favour large dipoles more than r²SCAN's do, so it probably exaggerates differences between layers. The slab's free faces can set its gap. The melt's height is fixed by an assumed volume for each oxide, which the added thickness mostly repeats.", "note": "This is one small glass. Its step scatters from glass to glass by 0.6 to 1.2 V, depending on the layer, so only the mean of many is a prediction. A state's shares are as the DFT code divides it among the atoms, and another division would give other shares.", "zero_of_the_shifts": "The blank only adds HfO₂ to HfO₂, which should shift nothing, yet its vacuum step lies 0.26 ± 0.05 V from that of the stack with no layer, for an unknown cause. So the zero of these shifts is unsure by about that much, and those from the blank were mostly more negative than the measured ones. This layer's mean shift is negative from the blank and positive from the stack with no layer, so the calculation doesn't show which way it moves a threshold.", "threshold_shift_of_all_cells_V": {"mean": -0.1, "standard_error": 0.065, "cells": 128, "mean_from_the_stack_with_no_layer": 0.164}, "r2SCAN": {"vacuum_step_hafnia_less_silica_eV": -1.476, "slab_gap_eV": 3.218, "highest_filled_state_shares": {"O": 0.94, "Si": 0.03, "Hf": 0.0, "Sc": 0.02, "Nb": 0.0}, "lowest_empty_state_shares": {"O": 0.33, "Si": 0.0, "Hf": 0.05, "Sc": 0.0, "Nb": 0.62}, "threshold_shift_V": 0.11, "largest_force_left_eV_per_angstrom": 0.103, "dopants": {"Nb": {"effective_coordination_number": 4.72, "oxygen_bond_angstrom": 1.923, "share_of_its_oxygens_on_Si": 0.21, "share_of_its_oxygens_on_Hf": 0.58}, "Sc": {"effective_coordination_number": 5.16, "oxygen_bond_angstrom": 2.077, "share_of_its_oxygens_on_Si": 0.5, "share_of_its_oxygens_on_Hf": 0.4}}, "Si_O_Si_bridges": 41, "oxygens_on_one_Si": 14, "O_O_bonds": 0}, "structure_from_the_learned_potentials": {"cell_angstrom": [10.5, 10.5, 29.0], "elements": "O O O O O Si Si O Si Si Si Si O O O O O O Si O O O Si O Si Si O Si Si O O O O O O Si O O O O Si O O O O Si Si Si O O O Si Si Si O O O O O O O Si O O O Si O O Si Si O O Hf O O O Hf Hf O O O O Hf O O Hf O O Hf O Hf O O O Hf O O O O O Hf Hf O O O O O O O Hf O O O O O O O Hf Hf Hf Hf O O O O O Hf O O Hf Hf O O Hf Hf O O Hf Hf O Hf Hf O O O O O Sc Sc O Nb O O O Nb O O Sc O Nb Nb O O O O O O Sc", "tags": "000111011101001011000011101100111010001100010100101011000010011110001111122112112121112111222211122221122222211211121122211122222212112112111221111111111111111111111111", "positions_angstrom": [[0.65, 7.372, 8.48], [7.923, 1.244, 8.709], [8.606, 9.774, 5.696], [9.306, 3.178, 10.035], [4.693, 7.616, 14.7], [7.474, 6.78, 9.954], [7.054, 9.508, 6.138], [6.322, 5.673, 10.516], [8.092, 2.814, 9.017], [6.287, 4.159, 10.958], [3.577, 5.791, 7.07], [3.35, 7.989, 15.503], [9.646, 9.429, 8.003], [1.666, 3.479, 5.144], [8.698, 8.039, 9.857], [0.365, 2.667, 7.242], [7.641, 4.017, 12.002], [1.728, 7.136, 10.893], [6.63, 6.561, 6.874], [2.725, 1.775, 6.765], [2.504, 6.864, 6.471], [7.392, 6.573, 8.318], [3.322, 3.295, 11.495], [2.908, 2.004, 10.557], [4.046, 2.786, 14.353], [6.426, 0.661, 8.446], [6.222, 0.168, 10.02], [9.103, 4.385, 11.098], [10.016, 9.482, 6.435], [9.395, 3.806, 5.371], [4.922, 3.591, 11.49], [8.808, 5.78, 10.43], [4.01, 10.431, 9.054], [0.58, 0.2, 6.252], [3.597, 1.797, 15.589], [1.262, 1.297, 7.255], [8.175, 3.65, 7.684], [7.003, 2.709, 5.444], [6.699, 3.19, 9.742], [4.06, 7.142, 10.019], [0.353, 3.848, 6.095], [1.536, 0.612, 8.683], [5.041, 6.431, 7.162], [0.705, 8.838, 12.797], [3.737, 4.37, 6.325], [0.559, 8.47, 14.387], [5.783, 1.675, 5.754], [3.136, 2.977, 5.76], [5.516, 2.393, 13.861], [4.432, 2.27, 5.027], [0.414, 9.765, 15.392], [7.929, 3.869, 6.097], [2.848, 6.115, 10.077], [2.746, 0.547, 9.794], [6.676, 9.743, 7.711], [6.801, 7.912, 5.969], [5.627, 1.62, 7.388], [6.175, 0.134, 5.312], [8.618, 2.224, 13.738], [0.434, 5.36, 6.712], [0.163, 8.031, 6.018], [10.089, 8.409, 9.146], [2.52, 9.814, 10.943], [4.656, 9.004, 12.307], [2.012, 7.827, 14.653], [0.928, 6.899, 6.925], [2.892, 5.455, 8.502], [7.207, 5.324, 5.987], [1.375, 8.679, 11.329], [8.747, 3.752, 13.454], [2.7, 4.715, 10.958], [9.983, 4.206, 12.432], [8.032, 6.685, 15.112], [1.515, 0.176, 21.96], [10.26, 8.281, 23.971], [6.737, 6.485, 20.301], [4.792, 0.41, 16.475], [3.262, 1.592, 22.444], [7.24, 7.966, 16.392], [10.239, 1.392, 20.22], [6.764, 0.222, 23.915], [9.069, 9.271, 17.984], [10.26, 6.841, 22.447], [3.451, 9.306, 16.421], [3.25, 4.038, 20.145], [6.804, 7.914, 18.286], [5.011, 7.955, 22.157], [4.03, 4.304, 15.044], [1.641, 10.337, 19.859], [8.574, 1.15, 18.306], [5.012, 9.429, 23.545], [8.523, 5.427, 21.961], [3.262, 0.223, 23.917], [8.509, 7.953, 22.159], [3.131, 2.626, 18.757], [3.296, 1.306, 20.355], [6.458, 1.762, 16.459], [6.758, 8.281, 23.973], [5.011, 2.707, 22.153], [6.763, 5.472, 23.916], [5.012, 4.178, 23.544], [1.456, 5.179, 19.874], [3.259, 6.731, 16.575], [10.265, 5.472, 23.921], [3.262, 5.474, 23.918], [3.263, 8.283, 23.971], [8.523, 0.175, 21.961], [1.514, 5.426, 21.961], [10.264, 0.221, 23.918], [10.313, 7.799, 18.807], [6.588, 8.071, 10.634], [8.512, 2.704, 22.158], [3.219, 6.573, 20.231], [6.952, 9.21, 19.959], [1.335, 6.501, 18.389], [1.511, 7.954, 22.16], [10.238, 6.526, 20.384], [5.132, 10.466, 19.806], [3.26, 6.843, 22.446], [6.759, 6.842, 22.447], [1.512, 9.428, 23.546], [5.575, 9.616, 17.975], [6.563, 4.053, 19.541], [8.56, 6.642, 18.405], [5.017, 0.18, 21.96], [10.264, 3.031, 23.968], [8.512, 9.427, 23.546], [6.76, 3.033, 23.97], [1.515, 2.704, 22.157], [1.514, 4.177, 23.546], [8.591, 10.374, 19.892], [3.264, 3.032, 23.97], [1.383, 9.012, 18.318], [4.972, 5.349, 19.821], [6.761, 1.594, 22.445], [3.442, 9.315, 19.802], [5.639, 10.173, 14.848], [8.515, 4.178, 23.545], [6.946, 2.393, 18.292], [8.639, 3.643, 18.223], [8.393, 5.16, 19.782], [10.263, 1.591, 22.444], [5.013, 5.428, 21.959], [1.588, 1.279, 18.478], [8.308, 0.075, 15.5], [7.239, 10.063, 12.776], [4.828, 1.511, 18.371], [7.019, 1.223, 14.324], [3.027, 7.771, 18.454], [10.286, 9.264, 20.267], [5.907, 8.769, 13.556], [10.194, 4.042, 20.05], [3.023, 2.919, 13.057], [8.52, 4.793, 14.599], [4.682, 5.376, 16.414], [1.402, 3.726, 18.302], [10.291, 1.904, 16.746], [4.707, 8.948, 10.292], [4.419, 4.207, 17.89], [10.308, 2.59, 18.61], [9.672, 0.113, 16.565], [0.193, 9.252, 10.367], [6.439, 5.488, 16.108], [5.112, 6.756, 18.291], [6.806, 1.318, 20.175], [9.832, 7.498, 14.757], [7.117, 7.294, 13.51], [7.709, 9.692, 10.879]]}, "structure_after_r2SCAN": {"cell_angstrom": [10.5, 10.5, 29.0], "elements": "O O O O O Si Si O Si Si Si Si O O O O O O Si O O O Si O Si Si O Si Si O O O O O O Si O O O O Si O O O O Si Si Si O O O Si Si Si O O O O O O O Si O O O Si O O Si Si O O Hf O O O Hf Hf O O O O Hf O O Hf O O Hf O Hf O O O Hf O O O O O Hf Hf O O O O O O O Hf O O O O O O O Hf Hf Hf Hf O O O O O Hf O O Hf Hf O O Hf Hf O O Hf Hf O Hf Hf O O O O O Sc Sc O Nb O O O Nb O O Sc O Nb Nb O O O O O O Sc", "tags": "000111011101001011000011101100111010001100010100101011000010011110001111122112112121112111222211122221122222211211121122211122222212112112111221111111111111111111111111", "positions_angstrom": [[0.65, 7.372, 8.48], [7.923, 1.244, 8.709], [8.606, 9.774, 5.696], [9.42, 3.135, 9.934], [5.127, 7.262, 14.299], [7.566, 6.755, 9.962], [7.054, 9.508, 6.138], [6.473, 5.664, 10.614], [8.138, 2.807, 9.004], [6.458, 4.146, 11.047], [3.577, 5.791, 7.07], [3.812, 7.584, 15.163], [9.646, 9.429, 8.003], [1.666, 3.479, 5.144], [8.757, 8.01, 9.825], [0.365, 2.667, 7.242], [7.88, 3.978, 11.994], [1.857, 7.082, 10.819], [6.63, 6.561, 6.874], [2.725, 1.775, 6.765], [2.504, 6.864, 6.471], [7.392, 6.573, 8.318], [3.518, 3.191, 11.466], [3.137, 1.967, 10.419], [4.368, 2.341, 14.178], [6.426, 0.661, 8.446], [6.206, 0.17, 10.004], [9.276, 4.354, 10.989], [10.016, 9.482, 6.435], [9.395, 3.806, 5.371], [5.093, 3.601, 11.604], [8.939, 5.742, 10.33], [4.051, 10.342, 8.882], [0.58, 0.2, 6.252], [3.982, 1.363, 15.448], [1.262, 1.297, 7.255], [8.175, 3.65, 7.684], [7.003, 2.709, 5.444], [6.794, 3.195, 9.795], [4.213, 7.054, 9.999], [0.353, 3.848, 6.095], [1.536, 0.612, 8.683], [5.041, 6.431, 7.162], [0.994, 8.773, 12.746], [3.737, 4.37, 6.325], [0.998, 8.178, 14.255], [5.783, 1.675, 5.754], [3.136, 2.977, 5.76], [5.783, 1.865, 13.603], [4.432, 2.27, 5.027], [0.958, 9.385, 15.36], [7.929, 3.869, 6.097], [2.984, 6.045, 10.08], [2.85, 0.518, 9.676], [6.676, 9.743, 7.711], [6.801, 7.912, 5.969], [5.627, 1.62, 7.388], [6.175, 0.134, 5.312], [8.956, 2.016, 13.477], [0.434, 5.36, 6.712], [0.163, 8.031, 6.018], [10.138, 8.416, 9.136], [2.647, 9.776, 10.822], [4.776, 8.968, 12.223], [2.447, 7.47, 14.341], [0.928, 6.899, 6.925], [2.892, 5.455, 8.502], [7.207, 5.324, 5.987], [1.53, 8.632, 11.242], [9.127, 3.555, 13.315], [2.884, 4.631, 10.96], [10.262, 4.108, 12.23], [8.442, 6.433, 14.828], [2.018, -0.222, 21.691], [10.762, 7.883, 23.701], [7.226, 6.107, 20.026], [5.273, -0.029, 16.222], [3.765, 1.195, 22.174], [7.717, 7.61, 16.202], [10.718, 1.012, 19.949], [7.266, -0.175, 23.646], [9.552, 8.908, 17.747], [10.763, 6.443, 22.178], [3.94, 8.863, 16.141], [3.756, 3.636, 19.867], [7.281, 7.506, 18.08], [5.513, 7.558, 21.887], [4.495, 3.85, 14.861], [2.131, 9.949, 19.595], [9.039, 0.769, 18.032], [5.514, 9.031, 23.276], [9.025, 5.029, 21.692], [3.764, -0.174, 23.647], [9.011, 7.555, 21.89], [3.632, 2.224, 18.469], [3.786, 0.915, 20.082], [6.932, 1.368, 16.199], [7.26, 7.884, 23.704], [5.514, 2.309, 21.884], [7.266, 5.074, 23.646], [5.514, 3.781, 23.275], [1.981, 4.81, 19.595], [3.746, 6.329, 16.239], [10.767, 5.074, 23.651], [3.764, 5.076, 23.649], [3.765, 7.885, 23.702], [9.025, -0.222, 21.692], [2.016, 5.028, 21.692], [10.766, -0.177, 23.649], [10.814, 7.422, 18.533], [6.688, 8.073, 10.706], [9.014, 2.306, 21.889], [3.728, 6.183, 19.956], [7.44, 8.833, 19.72], [1.853, 6.127, 18.109], [2.014, 7.556, 21.891], [10.763, 6.145, 20.11], [5.619, 10.072, 19.554], [3.763, 6.446, 22.176], [7.262, 6.445, 22.178], [2.014, 9.031, 23.277], [6.023, 9.186, 17.738], [7.069, 3.666, 19.314], [9.06, 6.256, 18.164], [5.519, -0.218, 21.691], [10.766, 2.634, 23.699], [9.015, 9.03, 23.276], [7.262, 2.635, 23.7], [2.017, 2.306, 21.887], [2.017, 3.78, 23.276], [9.083, 9.986, 19.623], [3.766, 2.634, 23.701], [1.894, 8.631, 18.072], [5.465, 4.942, 19.555], [7.263, 1.196, 22.176], [3.937, 8.926, 19.534], [6.177, 9.716, 14.649], [9.018, 3.78, 23.276], [7.42, 2.017, 18.043], [9.122, 3.263, 17.992], [8.902, 4.77, 19.518], [10.766, 1.193, 22.175], [5.515, 5.031, 21.69], [2.061, 0.894, 18.216], [8.854, -0.26, 15.164], [7.556, 9.916, 12.543], [5.327, 1.088, 18.116], [7.432, 0.9, 14.104], [3.535, 7.411, 18.147], [10.782, 8.874, 20.008], [6.25, 8.489, 13.155], [10.71, 3.672, 19.783], [3.246, 2.601, 12.973], [9.042, 4.523, 14.533], [5.156, 4.972, 16.171], [1.91, 3.35, 18.043], [10.748, 1.591, 16.498], [4.769, 8.916, 10.22], [4.969, 3.773, 17.647], [10.814, 2.231, 18.355], [10.12, -0.204, 16.342], [0.281, 9.211, 10.364], [6.868, 5.161, 15.746], [5.597, 6.324, 18.0], [7.304, 0.936, 19.912], [10.274, 7.202, 14.591], [7.557, 7.058, 13.211], [7.844, 9.747, 10.656]]}, "run_times": ["melt and quench of 2 cells with the learned potential PET-MAD, 64 runs (168 atoms): 2,104 to 5,550 s each on 4 vCPUs (AMD EPYC, Intel Xeon).", "r²SCAN relaxation, 128 runs (168 atoms): 101 to 1,248 s each on 16 vCPUs (AMD EPYC, Intel Xeon).", "HSE06 single point, 4 runs (168 atoms): 422 to 907 s each on 16 vCPUs (AMD EPYC, Intel Xeon)."]}